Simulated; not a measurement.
{"formula": "Nd2O3", "space_group": "P-3m1", "property": "orbital make-up of the electronic states", "method": {"name": "r²SCAN, with Löwdin's projections of the states", "program": "our DFT code", "known_error": "In our tests on 61 crystals, our DFT code and VASP agreed within 0.05 eV on a centre and 1 point on a share nine times in ten, but another choice of orbitals often changes a share by 10 to 60% of itself, and typically moves a centre by 0.1 eV, or by 0.3 for an early metal's d and 0.7 for a metal's p."}, "notes": ["Our DFT code projects the states on free atoms' orbitals, made orthogonal by Löwdin's method, and our own script averages over energy, so counts and shares are approximate.", "A shell's centre is the mean energy of the middle 80% of its filled states, over all its element's atoms, and its marks are the means around their 10% and 90% points. Its count includes its share of the bonds, so a formally empty shell has one too.", "What a shell has below the lowest energy that is counted, as in the 2s bands of N, O and F, is left out, so its count can be short.", "Energies are from the valence-band top, and states are counted down to −12 eV. A shell may have gaps between its marks, so its centre is a mean and needn't be a level. Weight in a distant band can pull a mark far out, and the centre too.", "The shares of the highest filled and the lowest empty state are means over any states that are degenerate with them. Those within 0.3 eV can differ, since a flatter band nearby can outweigh that state.", "The rest of the states lies in shells that aren't named, such as most elements' outer s, or in no orbital, as between the atoms. Most metals' empty p shells aren't projected on, so their neighbours' counts and shares take in part of that weight.", "The d shell of Nd is wide enough to take in part of the neighbours' states, so its weight in the filled states can be too high.", "The remaining notes are on the crystal's structure and ground state.", "A real form can lie above another if it is made at high pressure or temperature. DFT can also misrank two forms, as r²SCAN puts rutile above anatase, and hcp Co above bcc.", "Nd is calculated as trivalent, with its 4f electrons held in the core, so their moment and levels are left out. Its PAW file is pslibrary's, regenerated with an added f projector that was set by agreement with VASP.", "The gap in r²SCAN is usually too narrow, but the 4f levels that are left out, above all Pr's and Tb's, can really lie inside a wide gap, and make the real one narrower still."], "caution": "The crystal's structure or ground state is in some doubt; see the notes after the results.", "structure": {"cell": {"a": 3.851, "c": 6.03}, "sites": [["Nd", "2d", "1/3", "2/3", 0.2478], ["O", "1a", 0, 0, 0], ["O", "2d", "1/3", "2/3", 0.6454]], "relaxed_in": "r²SCAN", "starting_structure": "a calculated one from the Materials Project"}, "values": {"filled_shells": {"Nd 5d": {"electrons_per_atom": 1.3, "centre_eV": -2.04, "lower_mark_eV": -2.9, "upper_mark_eV": -0.8}, "O 2p": {"electrons_per_atom": 4.9, "centre_eV": -1.39, "lower_mark_eV": -2.6, "upper_mark_eV": -0.3}}, "shares_within_0.3_eV_of_the_valence_band_top_percent": {"O 2p": 94, "Nd 5d": 3, "the rest": 3}, "shares_within_0.3_eV_of_the_conduction_band_bottom_percent": {"Nd 5d": 84, "O 2p": 14, "the rest": 2}, "shares_of_the_highest_filled_state_percent": {"O 2p": 96, "Nd 5d": 1, "the rest": 2}, "shares_of_the_lowest_empty_state_percent": {"Nd 5d": 87, "O 2p": 11, "the rest": 2}}, "ground_state": {"method": "r²SCAN", "program": "our DFT code", "energy_above_hull_meV_per_atom": 6, "magnetic_order_without_4f_moments": "none"}, "notes_on_the_results": {"notes": ["The remaining notes are on the crystal's structure and ground state.", "The crystal lies 6 meV per atom above another structure of this formula, a measured one (COD 1537846) in space group Ia-3."]}, "run_times": {"this_property": ["Our DFT code, r²SCAN single point with density of states (5 atoms, 256 k-points, 2,601-point k-mesh for the density of states): 14 s on 4 vCPUs (AMD EPYC)."]}}